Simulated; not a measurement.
{"formula": "Ba5PtSb2", "space_group": "Pnma", "property": "electric field gradients and quadrupole couplings", "method": {"name": "r²SCAN+rVV10", "program": "dft", "known_error": "These runs use the DFT code's usual PAW data, as the ground state did."}, "notes": ["The gradients are for atoms at rest. Vzz is the tensor's principal value of largest size. A coupling is the size of eQVzz/h, for the isotope's tabulated quadrupole moment Q (Stone, IAEA, INDC(NDS)-0833, 2021). A site's number counts its element's sites in the structure's order.", "Spin–orbit coupling is left out, which can move the gradients at and beside Pt and Sb. In our tests it moved some heavy elements' by next to nothing, and Bi's in Bi₂Se₃ by over half.", "We haven't compared a gradient at Pt with measurement, so the known error doesn't cover it.", "The gradients are those of the magnetic state, whose order, uneven filling of the orbitals or slight distortion can give a site a gradient or an asymmetry that the structure's symmetry forbids. Where it makes a site's atoms differ, the largest is given. An NQR line leaves out the hyperfine field of that order, which would split it."], "caution": "Some of these results are doubtful; see the notes after them.", "structure": {"cell": {"a": 13.669, "b": 10.268, "c": 8.851}, "sites": [["Ba", "4c", 0.0013, 0.25, 0.04], ["Ba", "4c", 0.199, 0.25, 0.6277], ["Ba", "4c", 0.2924, 0.25, 0.1471], ["Ba", "8d", 0.0751, 0.5233, 0.3102], ["Pt", "4c", 0.0113, 0.25, 0.4373], ["Sb", "8d", 0.1684, 0.0058, 0.9207]], "relaxed_in": "r²SCAN+rVV10", "starting_structure": "a guess, made by putting other elements into another crystal's structure, and relaxing or resizing it with learned potentials"}, "values": {"sites": {"Ba1": {"Vzz_1e21_V_per_m2": 15.0, "asymmetry": 0.06, "isotope": "137Ba", "quadrupole_coupling_size_MHz": 85.7, "highest_NQR_line_MHz": 42.9}, "Ba2": {"Vzz_1e21_V_per_m2": 10.2, "asymmetry": 0.23, "isotope": "137Ba", "quadrupole_coupling_size_MHz": 58.0, "highest_NQR_line_MHz": 29.3}, "Ba3": {"Vzz_1e21_V_per_m2": 11.4, "asymmetry": 0.15, "isotope": "137Ba", "quadrupole_coupling_size_MHz": 65.0, "highest_NQR_line_MHz": 32.6}, "Ba4": {"Vzz_1e21_V_per_m2": 5.87, "asymmetry": 0.82, "isotope": "137Ba", "quadrupole_coupling_size_MHz": 33.5, "highest_NQR_line_MHz": 18.5}, "Pt": {"Vzz_1e21_V_per_m2": -29.5, "asymmetry": 0.24, "Vzz_axis": "at 85° to its shortest bond (to Ba)"}, "Sb": {"Vzz_1e21_V_per_m2": 5.34, "asymmetry": 0.17, "isotope": "121Sb", "quadrupole_coupling_size_MHz": 70.1, "highest_NQR_line_MHz": 20.9}}}, "ground_state": {"method": "r²SCAN+rVV10", "program": "dft", "energy_above_hull_meV_per_atom": 0, "magnetic_order": "ferromagnetic", "kind_of_order_is_decided_in_this_method": false}, "notes_on_the_results": {"notes": ["The gradient at Pt is what is left of large parts that cancel.", "At Ba1, Ba2, Ba3, Ba4 and Sb, a coarser mesh of k-points may change the gradient by up to a quarter, or by 0.04 × 10²¹ V/m² where it is small.", "Where the asymmetry is near 1, Vzz's sign and axis say little.", "The remaining notes are on the crystal's structure and ground state.", "The magnetic order is undecided, since the lowest states are too close to rank with confidence. DFT often gives a metal weak moments that the real one lacks, so this one's may not be real."]}, "run_times": {"this_property": ["r²SCAN+rVV10 single point with electric field gradients (32 atoms, 90 k-points, spin-polarised): 12 min on 16 vCPUs (Intel Xeon).", "r²SCAN+rVV10 single point with electric field gradients on a coarser k-mesh as a check (32 atoms, 54 k-points, spin-polarised): 4.8 min on 16 vCPUs (Intel Xeon).", "Together these used 4.4 vCPU-hours."]}}